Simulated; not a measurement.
{"formula": "Ca2AuAl", "space_group": "Amm2", "property": "orbital make-up of the electronic states", "method": {"name": "r²SCAN, with Löwdin's projections of the states", "program": "our DFT code", "known_error": "In our tests on 61 crystals, our DFT code and VASP agreed within 0.05 eV on a centre and 1 point on a share nine times in ten, but another choice of orbitals often changes a share by 10 to 60% of itself, and typically moves a centre by 0.1 eV, or by 0.3 for an early metal's d and 0.7 for a metal's p."}, "notes": ["Our DFT code projects the states on free atoms' orbitals, made orthogonal by Löwdin's method, and our own script averages over energy, so counts and shares are approximate.", "A shell's centre is the mean energy of the middle 80% of its filled states, over all its element's atoms, and its marks are the means around their 10% and 90% points. Its count includes its share of the bonds, so a formally empty shell has one too.", "Energies are from the Fermi level, and states are counted down to −12 eV, or −17 for Al 3p. A shell may have gaps between its marks, so its centre is a mean and needn't be a level. Weight in a distant band can pull a mark far out, and the centre too.", "Densities of states are of both spins, and are converged to about 5%, except beside narrow peaks and in dips. Those at the Fermi level are averaged over about 0.1 eV, so beside a steep edge they take in its tail.", "The rest of the states lies in shells that aren't named, such as most elements' outer s, or in no orbital, as between the atoms. Most metals' empty p shells aren't projected on, so their neighbours' counts and shares take in part of that weight.", "The empty d shell of Ca is projected on for the shares, and not for the counts.", "The d shell of Ca is wide enough to take in part of the neighbours' states, so its weight at the Fermi level can be too high.", "These states are calculated without spin–orbit coupling, which would split Au 5d."], "structure": {"cell": {"a": 4.437, "b": 4.381, "c": 11.039}, "sites": [["Ca", "2a", 0, 0, 0], ["Ca", "2b", 0.5, 0, 0.2933], ["Au", "2a", 0, 0, 0.7077], ["Al", "2b", 0.5, 0, 0.5891]], "relaxed_in": "r²SCAN", "starting_structure": "a calculated one from the Alexandria database"}, "values": {"filled_shells": {"Au 5d": {"electrons_per_atom": 9.8, "centre_eV": -5.05, "lower_mark_eV": -5.5, "upper_mark_eV": -4.5}, "Al 3p": {"electrons_per_atom": 3.0, "centre_eV": -1.91, "lower_mark_eV": -5.3, "upper_mark_eV": -0.3}}, "states_at_the_fermi_level_per_eV_per_atom": 0.75, "mean_states_per_eV_per_atom_in_ranges_from_the_fermi_level": {"−1.5 to 0 eV": 0.49, "−0.3 to 0 eV": 0.61, "0 to 0.3 eV": 0.92, "0 to 1.5 eV": 0.73}, "shares_at_the_fermi_level_percent": {"Ca 3d": 40, "Al 3p": 31, "Au 5d": 3, "the rest": 27}, "states_at_the_fermi_level_per_eV_per_atom_of_its_element": {"Ca 3d": 0.6, "Au 5d": 0.08, "Al 3p": 0.92}}, "ground_state": {"method": "r²SCAN", "program": "our DFT code", "energy_above_hull_meV_per_atom": 64, "magnetic_order": "none"}, "notes_on_the_results": {"notes": ["Within 1.5 eV of the Fermi level the density of states, per eV and atom and averaged over about 0.1 eV, is highest (0.95) at +0.20 eV. Within 1.5 eV of the Fermi level it is lowest (0.34) at the lower end of that range."]}, "run_times": {"this_property": ["Our DFT code, r²SCAN single point with density of states, 2 runs (4 atoms, 648 k-points, 3,840-point k-mesh for the density of states): 21 to 32 s each on 16 vCPUs.", "Of these, the runs added for the analysis of the shells (methods run: r²SCAN) used 8.5 vCPU-minutes.", "Of these, the runs added for the analysis of the Fermi level (methods run: r²SCAN) used 5.6 vCPU-minutes.", "A calculation may also rest on runs that weren't added for it."]}}